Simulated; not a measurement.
{"title": "A matched pair for the selective deposition of SiO₂: SiH(NMe₂)₃, with SiMe₃(NMe₂) as the inhibitor, on W(110) and on Si₃N₄", "precursor": "SiH(NMe₂)₃ [tris(dimethylamino)silane]", "inhibitor": "SiMe₃(NMe₂) [(dimethylamino)trimethylsilane]", "co-reactant": "H₂O [water]", "series": ["Selective deposition: each precursor, after SiMe₃(NMe₂) [(dimethylamino)trimethylsilane], on two surfaces. The first is bare W(110), and the second is amorphous Si₃N₄ with 4.3 NH₂ and 4.3 NH per nm²"], "method": "Plane-wave PAW DFT, on periodic slabs. Learned potentials quenched any glass and proposed the poses and paths, and r²SCAN+rVV10 refined the lowest, so it gives the structures, bond lengths and charges. The other functionals' energies are single points on those structures, with hybrids only where the slab has a gap. A lower pose or path may exist, and only a few sorts of first reaction were searched. On a layer those were up to three sorts at what is left of the surface, and one attack on the inhibitor.", "known_errors": "Such calculations failed our test of whether they predict a measured selectivity. A kinetic rule, which we fixed beforehand, turned their energies into a call of growth on one surface, on the other, or with no selectivity. It was right for 22 of 50 published cases (44%), where always saying “no selectivity” is right for 25. Of the 25 selective cases it got 6 and had 3 backwards, and it called 9 of the other 25 selective. Where all the functionals agreed it was right for 19 of 38. On 24 further cases it got 11, as does that same guess. This tests the slabs, the energies and that rule together, and says nothing of any one energy's accuracy. The simpler comparisons of rates that are given here weren't tested themselves, and neither they nor the methods' agreement should be read as a forecast of whether or where a film grows. Each surface is one small, ideal patch, which is taken to stay as it is. A rate is that of the most reactive site that was found, however scarce, so a face with few such sites can seem as reactive as one with many. Steps, grain boundaries, dirt, later reactions, the precursor's decomposition in the gas and the growth of nuclei are left out, so a ratio of first steps' rates isn't a film's selectivity. This method's transition states missed our check against measurements: r²SCAN+rVV10 put 18 of 19, mostly of small molecules on silicon and metals, lower against the gas than experiments do, and was off by 0.38 eV on average (76% of their mean size, or 3.7 decades in a rate at 250 °C), and rev-vdW-DF2 by 0.30 eV (59%). A second check judged r²SCAN+rVV10's mean errors by pass marks that we fixed beforehand. Its measurements are mostly of small molecules, and its desorptions mostly of weakly bound ones, near 200 K. The 55 free-energy barriers to desorption from metals were 22% off, mostly too high, which passes, but is no better than guessing one value for all (rev-vdW-DF2 was 30% off, mostly too low, and misses). Without Au and Ag r²SCAN+rVV10's error is 32%, which would miss. The 31 on bare oxides and graphite were 18% off, which passes (rev-vdW-DF2 was 29% off, and misses). The 20 prefactors of desorption were 1.5 decades off, mostly too high, which only just passes, but is no better than guessing one value for all. The 16 free-energy barriers to a first reaction on metals were 26% off, mostly too low, which misses (rev-vdW-DF2 was 26% off, mostly too low, and misses). The 14 free-energy barriers to a layer's decomposition on metals were 51% off, mostly too high, which misses, and is no better than guessing one value for all (rev-vdW-DF2 was 50% off, and misses). The worst was four times too high, in a perfect layer that left its fragments no free site, and 3 more layers gave no value. The 10 chances that a precursor reacts at a collision were 4.2 decades off, too high in 8, which misses, and is no better than guessing one value for all (rev-vdW-DF2 was 4.0 decades off, too high in 8, and misses). About half of those references are our estimates from the dose that saturates a face, whereas the calculation is for its best site. The 12 chances that H₂ or CH₄ reacts at a collision with a metal were 1.6 decades off, too high in 12, which passes (rev-vdW-DF2 was 1.0 decades off, too high in 10, and passes). The 43 full layers' densities were 27% off, which misses. On metals the outcome was right for 42 of 43 molecules that react on heating, and 18 of 27 that leave whole, which misses. Another 5 of its slowest cases hadn't ended. No rate was checked for a precursor of Mo, Ru or Hf, on a native oxide, or for any precursor on a layer. The Si₃N₄ slab isn't in its lowest form. The values here count from the slab as it was prepared, unless they say otherwise.", "definitions": "Energies are electronic ones, in eV, with no zero-point term. A binding energy, a top and a reaction energy count from the surface and the molecule apart, and are negative where they lie lower. A reaction's top is its highest saddle, or what stands in for one, and its products may lie higher still. Its barrier is that top above the whole molecule's bound state, as it's given. No barrier was searched between that state and the gas or a path's start, so the desorption barrier is taken as the binding's size. A reaction's values are those of the site where its path was followed, and its product may lie lower at another. A table of the fastest reaction's rates takes each method's own fastest at each temperature. But on a layer each reaction's way in from the gas was followed too, and gives the top where it's the harder step. A layer's loss counts from the intact layer, with any co-reactant apart. It's that of one of the better-held molecules, so a weaker one may go sooner, and the last ones later. A method that has no value for it is given r²SCAN+rVV10's in the fates. Those and the uptakes are a freshly dosed layer's, before any co-reactant. A star marks what is bound to the surface, and ·H a molecule or ligand that has taken up a hydrogen.", "rates": {"about": "Rates are by transition-state theory, from each named method's energies on r²SCAN+rVV10's structures, with a value for each temperature. The spread is the range of the methods' logarithms. rev-vdW-DF2 and optB88-vdW are close kin, so their agreement shows little. Gases are ideal, with their translation, rigid rotation, symmetry number and spin. Calculated vibrations are r²SCAN+rVV10's harmonic ones, of the whole molecule and of the surface's light atoms that it engages. A small imaginary one counts as real, and any under 50 cm⁻¹ is raised to that. Estimated vibrations come from a rule of ours, which turns a gas's rigid motions into soft vibrations and is fitted to calculated ones, so their prefactors are only typical ones. On 919 calculated states, most of them outside that fit, it misses the free energy's thermal part by 12% on average (about 13-fold in a rate at 280 °C), and by far more with bulky ligands, so it's shifted to match a like calculated state where there is one. For a bulky precursor that is bonded or reacting on an insulator's layer, that shift instead comes from fits of ours to how tightly its structure is held, made on about 4,000 calculated states. With each face left out in turn, they miss those states' thermal part by 5% on average (about threefold in a rate at 250 °C). They're less sure in the most crowded states, and at a top that is no saddle. On a conductor's layer the same fits are used, and are less sure, since they were made on insulators. They're corrected there by half of their mean miss on the clean face, for that precursor or else for others. Every site is taken to cover 0.2 nm², to match the calculated one, to ignore its neighbours and to trap each molecule that strikes it while it's empty. Desorption follows from that by detailed balance. “At once” marks a constant over kT/h, about 10¹³ s⁻¹, where this theory fails and no spread is given. A reaction's rate is how fast an unreacted site is converted for good, if that were its only reaction. A product can fall back until its by-product leaves, or until a further step uses it up, which is assumed to take a second. Only the time that a site spends unreacted is counted, so a rate can exceed that step's. A reaction with no barrier, whose product lies below the bound molecule, is taken straight from the gas, with no wait as that molecule, so its rate is an upper limit. A layer's group that leaves as a molecule counts as lost only once it's in the gas. An H atom that splits off an arriving molecule on a metal is assumed not to return. The rate includes the wait for a molecule, so it can't exceed the collisions, and methods that all reach that limit may still differ on the barrier. Tunnelling, other conformers and a weakly bound molecule's free gliding are left out, so the spread isn't the whole error. These are single steps on an ideal face, and not rates of growth.", "celsius": [150, 250, 350], "pressures_Pa": {"precursor": 10, "inhibitor": 100, "co-reactant": 100}}, "surfaces": {"W(110)": {"is": "bare W(110)", "work_function_eV": {"r²SCAN+rVV10": 4.99}}, "Si₃N₄": {"is": "amorphous Si₃N₄ with 4.3 NH₂ and 4.3 NH per nm²", "note": "This is one patch of 1.2 nm² of one glass, whose sites differ from each other and from other patches'. Its top has tetrahedra that share an edge, which may be unusually reactive.", "its_form_here": "These are the values of another form of the surface, 0.02 eV below the prepared one in r²SCAN+rVV10, to which it relaxed once a molecule was taken off.", "slab's_band_edges_from_the_vacuum_eV": {"r²SCAN+rVV10": {"highest_filled": -4.76, "lowest_empty": -0.85}, "HSE06-D3(BJ)": {"highest_filled": -5.39, "lowest_empty": -0.78}}}}, "precursor_on_the_clean_surfaces": {"W(110)": {"cell": "1.13 nm², 64 atoms before the gas, 3×3 k-points and 510 eV", "whole_molecule": {"held_by": "3 bonds between its N and the face's W", "shortest_distances_Å": {"its N to the face's W": 2.27}, "its_most_stretched_bond": "Si–N, by 9%", "bader_charge_of_the_bound_molecule_e": -0.52, "binding_energy_eV": {"r²SCAN+rVV10": -2.29, "rev-vdW-DF2": -1.9, "optB88-vdW": -1.82, "spread": "0.47 eV (21%)"}, "vibrations": "calculated", "desorption": {"log10_prefactor_per_second_at_250_C": 21.7, "log10_rate_constant_per_second": {"r²SCAN+rVV10": [-4.9, 0.2, 3.6], "rev-vdW-DF2": [-0.2, 4.0, 6.8], "optB88-vdW": [0.7, 4.8, 7.4], "spread": [5.6, 4.6, 3.8]}}}, "fastest_reaction_by_r²SCAN+rVV10_at_250_C": {"equation": "SiH(NMe₂)₃ → Si(NMe₂)₃* + H*", "doubts": ["Some of these results are doubtful; see the notes after them."], "sort": "scission of its Si–H bond", "bader_charge_of_the_gas's_atoms_at_its_end_e": -0.89, "reaction_energy_eV": {"r²SCAN+rVV10": -3.76, "rev-vdW-DF2": -3.26, "optB88-vdW": -3.15, "spread": "0.61 eV (16%)"}, "vibrations": "calculated", "notes_on_the_results": {"doubts": ["No barrier was found on the path to its product, so its rate is an upper limit."]}}, "other_reactions": [{"equation": "SiH(NMe₂)₃ → SiH(NMe₂)₂* + NMe₂*", "r²SCAN+rVV10": {"reaction_energy_eV": -3.45}}]}, "Si₃N₄": {"cell": "1.16 nm², 105 atoms before the gas, 1×1 k-points and 510 eV", "whole_molecule": {"held_by": "1 hydrogen bond between its N and the face's H", "shortest_distances_Å": {"its N to the face's H": 2.37}, "bader_charge_of_the_bound_molecule_e": -0.01, "binding_energy_eV": {"r²SCAN+rVV10": -0.8, "rev-vdW-DF2": -0.71, "optB88-vdW": -1.0, "HSE06-D3(BJ)": -0.93, "ωB97M-V": -0.93, "spread": "0.29 eV (36%)"}, "vibrations": "calculated", "desorption": {"log10_prefactor_per_second_at_250_C": 18.2, "log10_rate_constant_per_second": {"r²SCAN+rVV10": [10.1, 11.7, 12.7], "rev-vdW-DF2": [11.1, 12.5, "at once"], "optB88-vdW": [7.7, 9.7, 11.1], "HSE06-D3(BJ)": [8.6, 10.4, 11.6], "ωB97M-V": [8.6, 10.4, 11.7], "spread": [3.4, 2.8, null]}}}, "fastest_reaction_by_r²SCAN+rVV10_at_250_C": {"equation": "N–H* + SiH(NMe₂)₃ → N–SiH(NMe₂)₂* + HNMe₂", "sort": "exchange of its NMe₂ with the face's N–H", "lengths_at_its_top_Å": {"N–H, parting": 1.37, "H–N, forming": 1.22, "Si–N, forming": 2.29}, "reaction_energy_with_the_by_product_in_the_gas_eV": {"r²SCAN+rVV10": -0.7, "rev-vdW-DF2": -0.65, "optB88-vdW": -0.8, "HSE06-D3(BJ)": -0.9, "ωB97M-V": -0.8, "spread": "0.25 eV (36%)"}, "desorption_barrier_of_the_by_product_eV": {"r²SCAN+rVV10": 0.17, "rev-vdW-DF2": 0.13, "optB88-vdW": 0.23, "HSE06-D3(BJ)": 0.16, "ωB97M-V": 0.16, "spread": "0.10 eV (59%)"}, "vibrations": "calculated", "log10_prefactor_per_second_at_250_C": 11.5}, "other_reactions": [{"equation": "N–H* + SiH(NMe₂)₃ → N–Si(NMe₂)₃* + H₂", "r²SCAN+rVV10": {"reaction_energy_with_the_by_product_in_the_gas_eV": -1.17}}]}}, "inhibitor_on_the_clean_surfaces": {"W(110)": {"cell": "1.13 nm², 64 atoms before the gas, 3×3 k-points and 510 eV", "whole_molecule": {"held_by": "1 bond between its N and the face's W", "shortest_distances_Å": {"its N to the face's W": 2.41}, "its_most_stretched_bond": "Si–N, by 6%", "bader_charge_of_the_bound_molecule_e": -0.08, "binding_energy_eV": {"r²SCAN+rVV10": -1.38, "rev-vdW-DF2": -1.11, "optB88-vdW": -1.14, "spread": "0.27 eV (20%)"}, "vibrations": "calculated", "desorption": {"log10_prefactor_per_second_at_250_C": 19.1, "log10_rate_constant_per_second": {"r²SCAN+rVV10": [3.1, 6.2, 8.3], "rev-vdW-DF2": [6.4, 8.8, 10.5], "optB88-vdW": [6.1, 8.6, 10.2], "spread": [3.3, 2.6, 2.2]}}}, "fastest_reaction_by_r²SCAN+rVV10_at_250_C": {"equation": "SiMe₃(NMe₂) → C₅H₁₄NSi* + H*, by C–H scission", "doubts": ["Some of these results are doubtful; see the notes after them."], "sort": "scission of one of its C–H bonds", "lengths_at_its_top_Å": {"C–H, parting": 1.39}, "bader_charge_of_the_gas's_atoms_at_its_end_e": -1.13, "reaction_energy_eV": {"r²SCAN+rVV10": -2.61, "rev-vdW-DF2": -2.16, "optB88-vdW": -2.03, "spread": "0.58 eV (22%)"}, "vibrations": "calculated", "log10_prefactor_per_second_at_250_C": 12.1, "notes_on_the_results": {"doubts": ["Its reaction energy is that of a lower form of the product, to which no way was calculated."]}}, "other_reactions": [{"equation": "SiMe₃(NMe₂) → SiMe₃* + NMe₂*", "doubts": ["Some of these results are doubtful; see the notes after them."], "r²SCAN+rVV10": {"reaction_energy_eV": -2.57}, "notes_on_the_results": {"doubts": ["No path was found.", "On its path the molecule comes near its periodic image, so the values include that contact."]}}]}, "Si₃N₄": {"cell": "1.16 nm², 105 atoms before the gas, 1×1 k-points and 510 eV", "whole_molecule": {"held_by": "1 hydrogen bond between its N and the face's H", "shortest_distances_Å": {"its N to the face's H": 2.12}, "bader_charge_of_the_bound_molecule_e": 0.01, "binding_energy_eV": {"r²SCAN+rVV10": -0.71, "rev-vdW-DF2": -0.63, "optB88-vdW": -0.85, "HSE06-D3(BJ)": -0.76, "ωB97M-V": -0.79, "spread": "0.22 eV (31%)"}, "vibrations": "calculated", "desorption": {"log10_prefactor_per_second_at_250_C": 17.7, "log10_rate_constant_per_second": {"r²SCAN+rVV10": [10.6, 12.0, 12.9], "rev-vdW-DF2": [11.5, 12.8, "at once"], "optB88-vdW": [9.0, 10.7, 11.8], "HSE06-D3(BJ)": [10.0, 11.5, 12.5], "ωB97M-V": [9.7, 11.3, 12.3], "spread": [2.5, 2.1, null]}}}, "fastest_reaction_by_r²SCAN+rVV10_at_250_C": {"equation": "N–H* + SiMe₃(NMe₂) → N–SiMe₃* + HNMe₂", "sort": "exchange of its NMe₂ with the face's N–H", "lengths_at_its_top_Å": {"N–H, parting": 1.58, "H–N, forming": 1.1, "Si–N, forming": 2.41}, "reaction_energy_with_the_by_product_in_the_gas_eV": {"r²SCAN+rVV10": -0.42, "rev-vdW-DF2": -0.34, "optB88-vdW": -0.43, "HSE06-D3(BJ)": -0.54, "ωB97M-V": -0.44, "spread": "0.20 eV (48%)"}, "desorption_barrier_of_the_by_product_eV": {"r²SCAN+rVV10": 0.5, "rev-vdW-DF2": 0.45, "optB88-vdW": 0.59, "HSE06-D3(BJ)": 0.53, "ωB97M-V": 0.55, "spread": "0.14 eV (28%)"}, "vibrations": "calculated", "log10_prefactor_per_second_at_250_C": 11.4}}}, "inhibitor_layers": {"W(110)": {"form": "a layer of SiC₅H₁₄N from SiMe₃(NMe₂), held by C–W and N–W bonds (SiMe₃(NMe₂) → SiC₅H₁₄N* + ½ H₂)", "molecules_in_the_cell": 3, "molecules_per_nm2": 2.0, "height_Å": 5.4, "bonds_to_the_face": {"Si–W": {"for_each_molecule": 0.3, "mean_Å": 3.18}, "C–W": {"for_each_molecule": 2.3, "mean_Å": 2.36}, "N–W": {"for_each_molecule": 1.0, "mean_Å": 2.4}}, "share_of_the_face_hidden_from_above": 0.84, "widest_opening_from_above_Å": 1.4, "widest_opening_with_one_missing_Å": 7.0, "energy_of_adding_the_first_eV": {"r²SCAN+rVV10": -1.63, "rev-vdW-DF2": -1.39, "optB88-vdW": -1.34, "spread": "0.29 eV (18%)"}, "loss_by_heat": {"equation": "C₅H₁₄NSi* → CH₂* + C₄H₁₂NSi*", "doubts": ["Only the scission of one of each molecule's Si–C bonds was searched. Its other bonds may part far sooner.", "Some of these results are doubtful; see the notes after them."], "reaction_energy_eV": {"r²SCAN+rVV10": -0.3, "rev-vdW-DF2": -0.24, "optB88-vdW": -0.12, "spread": "0.18 eV (60%)"}, "vibrations": "calculated and estimated", "log10_rate_of_crossing_its_top_per_molecule_per_second": {"r²SCAN+rVV10": [10.7, 11.0, 11.3], "rev-vdW-DF2": [10.5, 10.9, 11.1], "optB88-vdW": [9.7, 10.2, 10.6], "spread": [1.0, 0.8, 0.7]}, "notes_on_the_results": {"doubts": ["By r²SCAN+rVV10 at 250 °C its product mostly falls back, so its rate of crossing is an upper limit on its decomposing by this path.", "In C₅H₁₄NSi* → CH₂* + C₄H₁₂NSi* nothing was followed to the gas. Its products lie where the path ended, which may be far above their lowest places. So the molecule may decompose nearly as fast as it crosses that top."]}}, "loss_by_H₂O": {"equation": "C₅H₁₄NSi* + H₂O → SiMe₃(NMe₂) + OH*", "doubts": ["Some of these results are doubtful; see the notes after them."], "reaction_energy_with_the_by_product_in_the_gas_eV": {"r²SCAN+rVV10": 0.43, "rev-vdW-DF2": 0.32, "optB88-vdW": 0.3, "spread": "0.13 eV (30%)"}, "the_same_with_the_product_settled_to_a_lower_form_which_the_rates_do_not_use_eV": {"r²SCAN+rVV10": 0.1, "rev-vdW-DF2": 0.02, "optB88-vdW": 0.02, "spread": "0.08 eV (80%)"}, "vibrations": "calculated", "log10_rate_per_molecule_per_second": {"r²SCAN+rVV10": [-1.4, -0.8, -0.4], "rev-vdW-DF2": [-1.6, -1.0, -0.5], "optB88-vdW": [-0.6, -0.1, 0.2], "spread": [1.0, 0.9, 0.7]}, "notes_on_the_results": {"doubts": ["The layer is crowded, in that its weakest molecule gains 0.3 eV less than a lone one in r²SCAN+rVV10. Any one molecule's loss can relieve that, so a fast loss may only thin the layer."]}}}, "Si₃N₄": {"no_layer": "No layer was built, since by r²SCAN+rVV10 the whole molecule leaves within a second even at 100 °C, and no reaction that was found would leave a lasting product within an hour at 1 kPa and up to 400 °C."}}, "precursor_on_a_full_layer": {"W(110)": {"note": "These take the layer as given, though r²SCAN+rVV10 doesn't show it to stay at 150 or 250 or 350 °C.", "cell": "1.48 nm², with 147 atoms in the slab and its layer, 2×2 k-points and a cutoff of 510 eV", "whole_molecule": {"held_by": "no bond or hydrogen bond, going by distances", "shortest_distances_Å": {"its N to an inhibitor's H": 2.62}, "height_of_its_Si_above_the_undisturbed_layer's_highest_heavy_atom_Å": 1.3, "bader_charge_of_the_bound_molecule_e": 0.01, "binding_energy_eV": {"r²SCAN+rVV10": -0.62, "rev-vdW-DF2": -0.58, "optB88-vdW": -0.86, "spread": "0.28 eV (45%)"}, "vibrations": "estimated", "desorption": {"log10_rate_constant_per_second": {"r²SCAN+rVV10": [12.3, "at once", "at once"], "rev-vdW-DF2": [12.8, "at once", "at once"], "optB88-vdW": [9.4, 11.1, 12.2], "spread": [3.4, null, null]}}}, "fastest_reaction_by_r²SCAN+rVV10_at_250_C": {"doubts": ["Some of these results are doubtful; see the notes after them."], "sort": "scission of its Si–H bond", "lengths_at_its_top_Å": {"Si–H, parting": 2.57}, "reaction_energy_eV": {"r²SCAN+rVV10": -2.25, "rev-vdW-DF2": -1.99, "optB88-vdW": -2.13, "spread": "0.26 eV (12%)"}, "vibrations": "estimated", "log10_prefactor_per_second_at_250_C": 9.9, "notes_on_the_results": {"doubts": ["A constrained structure stands in for its transition state, so its rate is rough.", "Its top is a structure with its reacting bonds held near the proposed lengths, since DFT's own scan from there met no smooth crest (a tenth of such scans rose by over 0.2 eV and then fell).", "Its product is a neutral SiC₇H₂₁N₃ with no bond to the face or the layer, which could desorb. That wasn't calculated, so its rate isn't that of anything's staying, and leaves out any escape before that product falls back.", "Other bonds changed too, or an inhibitor was pushed up, and the energies include that."]}}}}, "precursor_on_a_layer_with_one_molecule_missing": {"W(110)": {"note": "These take the layer as given, though r²SCAN+rVV10 doesn't show it to stay at 150 or 250 or 350 °C.", "cell": "1.48 nm², with 126 atoms in the slab and its layer, 2×2 k-points and a cutoff of 510 eV", "not_searched": ["No further reaction was searched, since in the learned potential the precursor reacts freely with the face itself."], "whole_molecule": {"held_by": "bonding of its H to the face's W", "shortest_distances_Å": {"its H to the face's W": 1.93}, "height_of_its_Si_above_the_undisturbed_layer's_highest_heavy_atom_Å": -1.4, "bader_charge_of_the_bound_molecule_e": -0.11, "binding_energy_eV": {"r²SCAN+rVV10": -1.41, "rev-vdW-DF2": -1.18, "optB88-vdW": -1.41, "spread": "0.23 eV (16%)"}, "vibrations": "estimated", "desorption": {"log10_prefactor_per_second_at_250_C": 19.2, "log10_rate_constant_per_second": {"r²SCAN+rVV10": [3.5, 6.5, 8.5], "rev-vdW-DF2": [6.2, 8.7, 10.4], "optB88-vdW": [3.4, 6.5, 8.5], "spread": [2.8, 2.2, 1.9]}}}, "other_reactions": [{"equation": "SiH(NMe₂)₃ → its products* (Si–H parted)", "doubts": ["Some of these results are doubtful; see the notes after them."], "r²SCAN+rVV10": {"reaction_energy_eV": -3.36}, "notes_on_the_results": {"doubts": ["No barrier was found.", "That nothing hinders its way from the gas is the learned potential's finding alone."]}}]}}, "comparison": {"about": "These are calculated steps on ideal slabs, and no forecast of whether or where a film grows, even where the methods agree. A rule that we built on such steps called 22 of 50 published cases of selective deposition rightly (44%), where always saying “no selectivity” gets 25. What follows comes from the same states as the rates above. The precursor's uptake is how often an empty site gains it for at least a second. Where the bound molecule stays that long, every collision is assumed to count, less any that a calculated saddle before that state turns back. Otherwise it's the collisions times the chance of its likeliest reaction that leaves its central atom there. It has a range where a product can fall back or carry that atom off, or where the whole molecule, if it ignored its neighbours, would fill most sites but leaves within a second, as the further step that uses that state up takes a second or no time. Where r²SCAN+rVV10 has a by-product leave within that second, its calculated exit is the further step, and gives no range. By our own criterion the inhibitor stays where a lone molecule takes the layer's form within 100 s at 100 Pa, and then can't return to the gas within a second. A form that loses an H to a metal, or an acidic one to a bare metallic nitride's N or a metal's adsorbed O (whose hop to the metal is assumed), stays instead unless it's over 0.2 eV uphill in free energy, with that H adsorbed or gone as H₂ at 0.1 Pa, and always where we lack the H's energy. The layer is then taken to be complete, unless heat removes one of its molecules, or takes one over the top of a scission on a metal (other than a β hydrogen's), within a second, which may only thin it, and the precursor then has no rate. Nor has it where a form that wouldn't last crosses such a top, or loses one of two fragments other than H, sooner than it returns to the gas. Otherwise, where no form stays the surface is taken to be clean, though a few molecules may still break there, and where only another form does, whose layer wasn't calculated, the precursor has no rate. A layer is full by our own cut-off on what a further molecule gains, and a missing molecule's site is as it was before the inhibitor came. Further bonds, cross-links and reactions of a molecule's leftover ligands are left out, and only a few sorts of loss were searched. A form that has given off a by-product is assumed not to return, though on a hydroxylated oxide it might, by taking a neighbouring OH's proton.", "the_inhibitor's_fate": {"W(110)": {"note": "These leave out a possible way of decomposing, which wasn't searched.", "r²SCAN+rVV10": ["thins or decomposes", "thins or decomposes", "thins or decomposes"], "rev-vdW-DF2": ["thins or decomposes", "thins or decomposes", "thins or decomposes"], "optB88-vdW": ["thins or decomposes", "thins or decomposes", "thins or decomposes"]}, "Si₃N₄": {"r²SCAN+rVV10": ["reacts too slowly to stay", "reacts too slowly to stay", "reacts too slowly to stay"], "rev-vdW-DF2": ["reacts too slowly to stay", "reacts too slowly to stay", "reacts too slowly to stay"], "optB88-vdW": ["reacts too slowly to stay", "reacts too slowly to stay", "reacts too slowly to stay"], "HSE06-D3(BJ)": ["reacts too slowly to stay", "reacts too slowly to stay", "reacts too slowly to stay"], "ωB97M-V": ["reacts too slowly to stay", "reacts too slowly to stay", "reacts too slowly to stay"]}}, "log10_of_the_precursor's_uptake_on_W(110)_over_that_on_Si₃N₄": {"without the inhibitor": {"r²SCAN+rVV10": [12.7, 11.6, 10.8], "rev-vdW-DF2": [12.9, 11.7, 10.9], "optB88-vdW": [10.6, 9.9, 9.3], "spread": [2.3, 1.8, 1.6]}}, "at_250_C": {"the inhibitor": "By r²SCAN+rVV10, on W(110) the inhibitor thins or decomposes, and on Si₃N₄ it reacts too slowly to stay. On W(110) heat breaks up a better-held molecule of the layer in very roughly 10^-11 s (C₅H₁₄NSi* → CH₂* + C₄H₁₂NSi*, -0.3 eV), though its fragments may rejoin. What that leaves can differ from the calculated gap. On W(110) H₂O removes a better-held molecule of the layer in about 10^1 s (C₅H₁₄NSi* + H₂O → SiMe₃(NMe₂) + OH*, +0.4 eV), which may only thin it, as it's crowded. What that leaves can differ from the calculated gap.", "without the inhibitor": "By r²SCAN+rVV10, on W(110) the precursor is taken up by reacting (SiH(NMe₂)₃ → Si(NMe₂)₃* + H*), at about 10^4 s⁻¹. On W(110) DFT didn't search for a barrier on the way to that path's start, so the rate may be too high. On Si₃N₄ the precursor is taken up by reacting (N–H* + SiH(NMe₂)₃ → N–SiH(NMe₂)₂* + HNMe₂), at about 10^-7 s⁻¹. Its calculated uptake is at least tenfold faster on W(110) by all 3 methods."}}, "run_times": {"about": "Measured hours of all the calculations that this pair draws on, most of which other records share. A card is a GPU.", "programs": ["dft", "dft", "PET-MAD-S 1.6.0", "simple-dftd3 1.7"], "r²SCAN+rVV10": {"core_hours": 1381.56}, "rev-vdW-DF2": {"core_hours": 122.02}, "optB88-vdW": {"core_hours": 125.46}, "HSE06-D3(BJ)": {"core_hours": 19.77, "card_hours": 0.02}, "ωB97M-V": {"core_hours": 27.4, "card_hours": 0.05}, "searches, and other runs": {"core_hours": 397.41, "card_hours": 0.2}}}